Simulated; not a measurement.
{"property": "migration barrier of a dopant or an impurity", "host": "BeO", "host_structure": "wurtzite", "guest": "Ga", "defect": "interstitial Ga", "charge": 1, "unpaired_electrons": 0, "choice_of_charge": "A rough first look in r²SCAN tried the charges +3 and +1. This one was taken as the lowest of those over part of the gap. It needn't be the stable one at a given Fermi level.", "definition": "The highest point of the lowest path that was found on which the guest can travel without end in at least one direction, counted from the defect's lowest form (a form is a relaxed local minimum), at a fixed charge and spin. As for diffusion in equilibrium, the path needn't pass through that form, though a guest that starts there has to get out of it first. The guest may take a host atom's site while that atom stays beside it (within 3.3 Å for the lowest form, unless the path has a lower one, and about 4.6 Å on the way, or 0.3 Å more in the larger cell). It leaves out the energy to form the defect, and any trapping at others.", "method": "Plane-wave PAW DFT in our DFT code, on the host's r²SCAN lattice, with the supercell fixed and all atoms free. Forms were relaxed from many starts and joined by climbing-image elastic bands, in r²SCAN at 420 eV, in 144 sites with one mean-value k-point. The search then went on from its low forms and hops in 432 sites with the Γ point. In all it took 165 relaxations and 160 bands in r²SCAN. r²SCAN's barrier is from single points on the deciding structures, at 520 eV with one mean-value k-point. HSE06's adds to each of those the change from r²SCAN to HSE06 in the 144-site cell, where both relaxed the forms and the bands. HSE06 had no search of its own. The barrier has no spin polarisation. Single points at 420 eV, with the searches' k-points, then tested the lowest form and the highest saddle against r²SCAN's triplet and, if that lay under 2.5 eV above, against a start with opposite spins. Warnings about magnetism can come from those. A charged cell has a uniform background, and no correction, which would nearly cancel in a barrier. There is no zero-point, thermal, spin–orbit or added dispersion term.", "known_errors": "Against measured barriers of interstitials, r²SCAN missed 13 in covalent semiconductors, mostly silicon, by 0.11 eV on average (at worst 0.75 too low); 5 of H, Li and He in TiO₂, SnO₂ and In₂O₃ by 0.42 eV on average (at worst 1.15 too low); and 10 loosely measured ones, most in nitrides, by 0.43 eV on average (at worst 1.15 too low). HSE06 did about as well. None was of a halogen or in HfO₂, ZrO₂ or Al₂O₃, and a measured barrier can include trapping or be along a harder direction. The search can miss a lower form or path. A second one, with other random starts and twice the effort, moved 3 of 97 barriers by over 0.1 eV. VASP, on the same structures, came within 0.02 eV of 18 r²SCAN barriers of closed-shell defects in hosts with a gap, on average, and 0.11 at worst.", "migration_barrier_eV": {"r2SCAN": 1.48, "HSE06": 1.53}, "r2SCAN_barrier_is_for_travel": "within the (0 0 1) plane", "directions": {"about": "These are r²SCAN's as relaxed, and those by extent count from form A. Directions and planes are in the conventional cell, and stand for their equivalents, which together may span more dimensions than one path does. All but the lowest had a lighter search, and so are upper bounds.", "r2SCAN_barriers_by_extent_of_travel_eV": {"within the (0 0 1) plane": 1.48, "in all three dimensions": 2.19}, "if_it_never_rests_on_a_host_site": {"r2SCAN_barrier_eV": 0.49, "from_a_form_whose_r2SCAN_energy_is_eV": 0.99, "which_is": "Ga 0.7 Å from a site of Be, with a displaced Be atom 1.9 Å from it. Nearest to the guest are 2 O at 1.81 to 1.91 Å and 1 Be at 1.93 Å."}}, "path": {"about": "Structures and energies here are r²SCAN's as relaxed, before the final single points, and energies count from form A. A letter stands for all of a form's copies by symmetry, and a hop may be taken either way. Up to five of the lowest forms are listed, with those on the path. Other atoms than those named may lie well off their sites.", "forms": {"A": {"r2SCAN_energy_eV": 0.0, "is": "Ga on a site of Be, with a displaced Be atom 2.0 Å from it. Nearest to the guest are 3 O at 1.85 to 1.93 Å and 1 Be at 2.00 Å."}, "B": {"r2SCAN_energy_eV": 0.34, "is": "Ga on a site of Be, with a displaced Be atom 2.1 Å from it. Nearest to the guest are 4 O at 1.91 to 2.00 Å and 1 Be at 2.08 Å."}, "C": {"r2SCAN_energy_eV": 0.37, "is": "Ga on a site of Be, with a displaced Be atom 3.3 Å from it. Nearest to the guest are 3 O at 1.86 to 1.94 Å and 1 Be at 2.01 Å."}, "D": {"r2SCAN_energy_eV": 0.66, "is": "Ga on a site of Be, with a displaced Be atom 2.0 Å from it. Nearest to the guest are 3 O at 1.88 to 1.97 Å and 1 Be at 2.02 Å."}, "E": {"r2SCAN_energy_eV": 0.75, "is": "Ga 0.3 Å from a site of Be, with a displaced Be atom 2.1 Å from it. Nearest to the guest are 3 O at 1.87 to 1.94 Å, 2 Be at 2.11 to 2.27 Å and 1 O at 2.14 Å."}, "F": {"r2SCAN_energy_eV": 0.82, "is": "Ga 0.3 Å from a site of Be, with a displaced Be atom 2.1 Å from it. Nearest to the guest are 4 O at 1.86 to 2.13 Å and 1 Be at 2.10 Å."}, "G": {"r2SCAN_energy_eV": 0.99, "is": "Ga 0.7 Å from a site of Be, with a displaced Be atom 1.9 Å from it. Nearest to the guest are 2 O at 1.81 to 1.91 Å and 1 Be at 1.93 Å."}, "H": {"r2SCAN_energy_eV": 1.0, "is": "Ga on a site of Be, with a displaced Be atom 3.4 Å from it. Nearest to the guest are 3 O at 1.86 to 1.94 Å and 1 Be at 2.02 Å."}, "I": {"r2SCAN_energy_eV": 1.06, "is": "Ga 0.5 Å from a site of Be, with a displaced Be atom 2.0 Å from it. Nearest to the guest are 2 O at 1.84 to 1.86 Å and 1 Be at 1.96 Å."}}, "hops": [{"hop": 1, "between": ["A", "B"], "largest_moves": "Be by 1.0 Å", "r2SCAN_energies_along_it_eV": [0.0, 0.22, 0.5, 0.41, 0.34]}, {"hop": 2, "between": ["H", "B"], "largest_moves": "Be by 1.2 Å and Be by 1.1 Å", "r2SCAN_energies_along_it_eV": [1.0, 1.38, 1.08, 0.64, 0.46, 0.34]}, {"hop": 3, "between": ["I", "H"], "largest_moves": "Be by 1.2 Å, Be by 1.1 Å and Ga by 0.5 Å", "r2SCAN_energies_along_it_eV": [1.06, 1.2, 1.28, 1.21, 1.0]}, {"hop": 4, "between": ["G", "I"], "largest_moves": "Be by 0.7 Å", "r2SCAN_energies_along_it_eV": [0.99, 1.04, 1.1, 1.08, 1.06]}, {"hop": 5, "between": ["G", "G"], "largest_moves": "Ga by 1.7 Å, Be by 1.1 Å and Be by 1.1 Å", "r2SCAN_energies_along_it_eV": [0.99, 1.12, 1.26, 1.48, 1.48, 1.25, 1.16, 0.99], "is_the_highest": true}, {"hop": 6, "between": ["B", "C"], "largest_moves": "Be by 0.9 Å", "r2SCAN_energies_along_it_eV": [0.34, 0.44, 0.55, 0.45, 0.37]}, {"hop": 7, "between": ["C", "D"], "largest_moves": "Be by 1.4 Å", "r2SCAN_energies_along_it_eV": [0.37, 0.64, 0.67, 0.79, 0.74, 0.66]}, {"hop": 8, "between": ["C", "D"], "largest_moves": "Be by 1.0 Å", "r2SCAN_energies_along_it_eV": [0.37, 0.47, 0.62, 0.67, 0.66]}], "a_sequence_of_hops_that_repeats": [1, 2, 3, 4, 5, 4, 3, 2, 6, 7, 8, 6, 1], "at_the_highest_saddle": "Nearest to the guest are 2 O at 1.85 to 1.87 Å, 3 Be at 2.03 to 2.28 Å and 2 O at 2.13 to 2.27 Å."}, "r2SCAN_as_relaxed_by_sites_in_the_supercell_eV": {"144": 1.49, "432": 1.48, "144, for the larger cell's form and saddle": 1.49}, "structures": {"about": "The cells are the host's r²SCAN ones. The atoms are those within 4.5 Å of the guest, in Å from it, as r²SCAN relaxed them. The saddle needn't lie beside the lowest form.", "space_group": "P6_3mc (186)", "conventional_cell_ang": [[2.69, 0.0, 0.0], [-1.345, 2.33, 0.0], [0.0, 0.0, 4.37]], "supercell_ang": [[0.0, 13.979, 0.0], [-12.106, 6.99, 0.0], [0.0, 0.0, 17.479]], "lowest_form": ["Ga 0.00 0.00 0.00", "O -1.57 -0.91 -0.37", "O 1.49 -1.10 -0.55", "O -0.21 1.84 -0.55", "Be 1.06 0.61 1.59", "O -0.11 -0.06 -2.45", "O -0.07 -0.04 2.47", "Be 2.60 -0.11 0.11", "Be 1.20 2.31 0.11", "Be -0.15 1.60 -2.11", "Be 1.31 -0.93 -2.11", "Be -1.51 -0.87 -2.02", "Be 1.28 -2.49 0.21", "Be -1.52 2.36 0.21", "Be -1.48 -2.44 0.25", "Be -2.85 -0.06 0.25", "O 2.57 1.49 -0.34", "Be -1.49 -0.86 2.55", "Be 1.22 -1.04 2.69", "Be -0.29 1.57 2.69", "O 2.48 -0.05 1.94", "O 1.20 2.18 1.94", "O -0.11 -3.19 -0.29", "O -2.81 1.50 -0.29", "O 1.23 -2.42 1.91", "O -1.48 2.27 1.91", "O -1.45 -2.38 1.91", "O -2.78 -0.07 1.91", "Be 2.59 1.49 -2.01", "O 2.61 -0.06 -2.54", "O 1.25 2.29 -2.54", "Be -0.12 -3.20 -1.97", "Be -2.83 1.50 -1.97", "O 1.23 -2.47 -2.56", "O -1.53 2.30 -2.56", "O -1.46 -2.42 -2.50", "O -2.83 -0.06 -2.50", "Be 2.67 1.54 2.55", "Be -0.13 -3.20 2.45", "Be -2.84 1.49 2.45", "O 3.96 -0.85 -0.29", "O 1.24 3.86 -0.29", "Be -0.12 -0.07 -4.15", "O 2.61 -3.26 -0.29", "O -1.51 3.89 -0.29", "O -2.81 -3.19 -0.28", "O -4.17 -0.84 -0.28", "Be 3.94 -0.85 -1.97", "Be 1.23 3.84 -1.97"], "highest_saddle": ["Ga 0.00 0.00 0.00", "O 0.25 -1.22 1.37", "O -1.06 1.08 1.10", "Be 0.36 -1.17 -1.62", "O 1.62 1.11 0.83", "Be -1.23 -0.50 1.70", "O -1.32 -0.45 -1.79", "Be 1.69 1.12 -1.05", "Be -1.10 1.15 -1.70", "Be 1.73 -0.47 1.53", "Be 0.29 1.97 1.46", "O 0.31 1.96 -1.57", "O 1.85 -0.40 -1.69", "O -2.39 -1.19 0.79", "Be -2.47 -1.21 -0.94", "O 0.30 -2.75 -1.50", "Be 0.28 -2.81 1.43", "O 2.96 -1.20 0.78", "Be -2.43 1.91 1.36", "Be 3.03 -1.21 -0.92", "O -1.14 -0.43 3.22", "O -2.43 1.93 -1.50", "O 0.28 3.43 0.77", "O 1.70 -0.41 3.11", "Be -1.17 -0.47 -3.34", "Be 0.28 3.47 -0.90", "O 0.31 1.92 3.06", "Be 1.77 -0.39 -3.26", "O -1.05 -3.52 0.78", "Be -1.06 -3.51 -0.88", "Be 0.30 -1.24 3.56", "Be 0.36 1.98 -3.21", "Be 3.00 1.91 1.33", "O 0.30 -1.20 -3.61", "O 3.00 1.92 -1.44", "Be -2.41 -2.77 1.32", "Be -1.08 1.16 3.59", "O -2.42 -2.76 -1.43", "O 1.61 -3.52 0.78", "O -1.07 1.18 -3.61", "Be 1.63 -3.51 -0.88", "O -3.74 1.13 0.77", "Be -3.77 -0.42 1.32", "Be -3.76 1.12 -0.89", "O -3.80 -0.43 -1.43", "Be 1.66 1.15 3.58", "O 0.29 -2.84 3.08", "O 1.67 1.16 -3.70", "Be 0.29 -2.84 -3.15", "O -2.40 3.44 0.77", "Be 2.97 -2.76 1.32", "Be -2.40 3.46 -0.88", "O 2.99 -2.75 -1.43", "O -2.43 1.92 3.02", "Be -2.51 1.97 -3.17"]}, "warnings_in_any_run_including_those_set_aside": {"cutoff_below_recommended": "The cutoff of 420 eV is below the recommended 500 eV.", "barrier_in_doubt": "The path is highest at an end point, so it has no barrier, to the accuracy of force_tolerance.", "neb_end_point": "The last end point is at least 0.063 eV higher than another geometry on the same side of the energy maximum, so the barrier from this end point is underestimated."}, "run_times": ["a first look at one charge, with several r²SCAN relaxations side by side, in our DFT code (145 atoms): 179 s on 16 vCPUs (AMD EPYC).", "a stretch of the search, which is many r²SCAN relaxations and elastic bands, in our DFT code, 5 runs (145 to 433 atoms): 1,547 to 6,374 s each on 16 vCPUs (AMD EPYC).", "r²SCAN single point, in our DFT code, 2 runs (145 atoms): 18 to 22 s each on 16 vCPUs (AMD EPYC).", "r²SCAN single point, at the higher cutoff and on the finer mesh, in our DFT code, 4 runs (433 atoms): 70 to 101 s each on 16 vCPUs (AMD EPYC).", "relaxations in r²SCAN and then in HSE06, in our DFT code (145 atoms): 92 s on 16 vCPUs (AMD EPYC).", "elastic bands in r²SCAN and then in HSE06, with their ends' relaxations, in our DFT code, 3 runs (145 atoms): 325 to 653 s each on 16 vCPUs (AMD EPYC).", "HSE06 single point, in our DFT code (145 atoms): 60 s on 16 vCPUs (AMD EPYC).", "r²SCAN single points that test a closed shell against spin-polarised states, in our DFT code, 3 runs (145 to 433 atoms): 44 to 172 s each on 16 vCPUs (AMD EPYC)."]}